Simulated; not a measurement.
{"material": "amorphous SiO₂/largely crystalline HfO₂ with an oxide layer of 75% Nb and 25% Al", "family": "dipole layers between amorphous silica and largely crystalline hafnia", "design": {"dopant": "Nb", "codopant": "Al", "share": 25}, "added_cations_1e14_per_cm2": {"Al": 1.81, "Nb": 5.44}, "method": "Learned potentials made this structure. NEP89 quenched the two films, and PET-MAD relaxed them, and then, with every mass set to 25 u, melted the middle of the stack at 5000 K, held it at 3200 K for 4.5 ps, cooled it to 1400 K in 9 ps and then to 100 K, and relaxed it. r²SCAN at 500 eV (PAW, Γ point, dipole correction) then relaxed it for up to 12 steps, towards 0.12 eV/Å. Atoms tagged 0 stayed where the potentials put them, and those tagged 2 moved as one body. The undoped stacks' and crystalline oxides' values were calculated beforehand in the DFT code, with the same PAW files. A threshold shift is the vacuum step of a blank, which is the same stack with a layer of HfO₂, less this stack's.", "check_against_measurements": "This method missed its check: for six elements, differences between mean shifts were 0.32 V off, where 0.25 was allowed and predicting no change gives 0.44. That supports a large change's direction, and not its size. The other quantities are unchecked. Measured with Al alone, in other stacks: +40 mV for each 10¹⁴/cm² (Suarez-Segovia et al., IEEE Electron Device Letters), and +0.12 V for 0.56 nm of its oxide (Zheng et al., IEEE Transactions on Electron Devices, 2022). No measured shift was compared for Nb.", "limits": "There is no silicon channel, gate metal or fixed charge, and the layer was put at the interface by hand. The potentials have no explicit long-range electrostatics. PET-MAD's energies favour large dipoles more than r²SCAN's do, so it probably exaggerates differences between layers. The slab's free faces can set its gap. The melt's height is fixed by an assumed volume for each oxide, which the added thickness mostly repeats.", "note": "This is one small glass. Its step scatters from glass to glass by 0.6 to 1.2 V, depending on the layer, so only the mean of many is a prediction. A state's shares are as the DFT code divides it among the atoms, and another division would give other shares.", "zero_of_the_shifts": "The blank only adds HfO₂ to HfO₂, which should shift nothing, yet its vacuum step lies 0.26 ± 0.05 V from that of the stack with no layer, for an unknown cause. So the zero of these shifts is unsure by about that much, and those from the blank were mostly more negative than the measured ones. This layer's mean shift is negative from the blank and positive from the stack with no layer, so the calculation doesn't show which way it moves a threshold.", "threshold_shift_of_all_cells_V": {"mean": -0.023, "standard_error": 0.067, "cells": 127, "mean_from_the_stack_with_no_layer": 0.238}, "r2SCAN": {"vacuum_step_hafnia_less_silica_eV": -0.943, "slab_gap_eV": 2.877, "highest_filled_state_shares": {"O": 0.95, "Si": 0.0, "Hf": 0.04, "Nb": 0.0, "Al": 0.0}, "lowest_empty_state_shares": {"O": 0.31, "Si": 0.0, "Hf": 0.02, "Nb": 0.66, "Al": 0.0}, "threshold_shift_V": -0.333, "largest_force_left_eV_per_angstrom": 0.067, "dopants": {"Al": {"effective_coordination_number": 4.47, "oxygen_bond_angstrom": 1.802, "share_of_its_oxygens_on_Si": 0.33, "share_of_its_oxygens_on_Hf": 0.78}, "Nb": {"effective_coordination_number": 4.65, "oxygen_bond_angstrom": 1.909, "share_of_its_oxygens_on_Si": 0.2, "share_of_its_oxygens_on_Hf": 0.68}}, "Si_O_Si_bridges": 43, "oxygens_on_one_Si": 10, "O_O_bonds": 0}, "structure_from_the_learned_potentials": {"cell_angstrom": [10.5, 10.5, 30.0], "elements": "O O O O O O Si O Si Si Si O O O O O Si Si Si O O O O O O Si Si Si O O O Si O O O O Si O O O O Si O O O O Si Si O O Si Si O O Si O O O O O Si Si Si Si O O O Si O O O Si O O Hf O O Hf Hf Hf O O O Hf O O O O Hf O O O Hf O O Hf O O O O Hf O Hf O O Hf O O O O O O Hf Hf Hf O Hf Hf O O O Hf Hf O Hf O O O Hf O Hf O O O O O O O O Hf Hf O O Hf O O O Nb O O O O O O Nb O Nb O O O O O Nb Al O O O Nb Nb Al", "tags": "01000110010010111010110110011101111010000110111101110000110000011010101022221112112112212212212122211122122221112211111112221112121121212122221111111111111111111111111111", "positions_angstrom": [[2.609, 7.785, 8.521], [8.819, 3.435, 13.152], [5.663, 5.964, 8.738], [4.306, 8.141, 6.573], [8.296, 1.01, 6.409], [8.728, 8.511, 11.576], [8.107, 10.003, 11.403], [8.242, 5.737, 7.733], [5.286, 4.387, 8.672], [9.755, 4.242, 12.073], [10.488, 8.053, 6.687], [6.395, 3.799, 7.662], [3.682, 3.696, 16.452], [2.153, 3.563, 5.953], [5.307, 3.712, 10.153], [1.128, 9.742, 9.809], [2.25, 4.352, 11.735], [8.825, 5.439, 6.246], [1.274, 8.187, 9.36], [3.838, 4.085, 8.01], [4.534, 1.191, 10.196], [1.02, 7.126, 13.377], [0.274, 1.742, 6.242], [6.829, 10.096, 10.391], [3.159, 8.462, 14.93], [6.728, 1.001, 6.739], [0.624, 3.317, 6.487], [6.209, 9.474, 17.511], [7.649, 6.763, 10.089], [9.408, 0.379, 10.958], [6.477, 1.127, 8.367], [5.673, 0.279, 9.47], [2.878, 5.802, 12.129], [3.023, 8.54, 12.351], [5.688, 2.012, 12.247], [6.797, 8.0, 7.757], [0.624, 3.391, 9.625], [1.538, 8.068, 6.169], [9.853, 0.628, 8.437], [2.889, 5.972, 6.497], [6.051, 10.086, 6.316], [2.076, 7.232, 12.14], [0.981, 1.842, 9.988], [4.785, 4.361, 5.593], [4.825, 10.202, 13.428], [1.797, 4.356, 10.184], [6.054, 0.762, 13.232], [0.097, 0.49, 9.846], [9.567, 6.902, 5.949], [9.779, 3.685, 10.524], [3.383, 9.446, 13.665], [8.217, 6.965, 11.591], [9.976, 4.324, 5.917], [4.895, 9.647, 8.637], [7.15, 6.618, 8.55], [6.222, 2.207, 5.756], [2.283, 0.128, 13.998], [1.271, 7.352, 10.743], [7.487, 4.775, 5.484], [0.604, 3.731, 8.041], [3.409, 4.463, 6.476], [5.507, 8.925, 7.319], [6.265, 3.812, 6.042], [4.678, 2.547, 11.102], [5.368, 6.588, 15.017], [0.049, 7.833, 8.338], [6.518, 1.578, 14.553], [2.859, 7.511, 6.937], [9.317, 5.81, 11.908], [9.984, 9.557, 6.338], [7.435, 0.019, 12.787], [9.77, 0.587, 6.83], [8.94, 3.693, 22.502], [1.947, 8.944, 22.509], [7.19, 10.358, 22.988], [3.69, 1.298, 24.517], [0.264, 4.878, 20.799], [3.763, 0.815, 19.059], [2.014, 3.551, 20.398], [5.442, 2.445, 24.09], [9.659, 7.908, 18.527], [5.2, 9.734, 18.784], [3.695, 8.99, 24.468], [9.148, 9.099, 17.02], [0.212, 7.662, 20.793], [1.943, 6.222, 22.7], [7.193, 6.549, 24.512], [8.85, 5.448, 19.038], [7.191, 5.108, 22.986], [1.942, 3.695, 22.505], [5.624, 6.952, 19.188], [5.445, 3.691, 22.504], [3.691, 10.357, 22.991], [7.579, 7.484, 20.434], [8.941, 8.942, 22.506], [5.509, 4.903, 16.628], [0.193, 6.549, 24.514], [5.44, 0.971, 22.702], [7.192, 1.3, 24.512], [7.201, 9.991, 20.875], [0.254, 6.363, 19.315], [0.144, 10.217, 20.866], [8.941, 2.446, 24.087], [3.693, 3.74, 24.462], [3.756, 7.7, 20.635], [1.944, 7.694, 24.092], [1.942, 0.972, 22.701], [0.191, 1.3, 24.515], [3.694, 6.547, 24.513], [0.343, 2.293, 20.736], [1.85, 2.311, 18.554], [3.582, 4.912, 20.806], [0.192, 10.359, 22.99], [3.692, 5.108, 22.986], [8.933, 8.953, 20.371], [5.081, 4.547, 18.652], [5.53, 3.384, 20.216], [3.755, 6.235, 19.177], [7.096, 4.719, 20.892], [9.205, 10.457, 18.79], [7.231, 6.902, 12.905], [5.443, 7.694, 24.088], [1.942, 2.445, 24.09], [0.191, 8.99, 24.465], [5.691, 8.561, 20.467], [3.67, 10.2, 20.808], [7.255, 0.14, 17.038], [8.942, 0.969, 22.7], [2.009, 8.805, 20.421], [5.44, 8.943, 22.503], [7.574, 1.93, 17.919], [7.396, 2.488, 19.91], [5.443, 6.22, 22.697], [8.85, 2.336, 16.022], [7.189, 8.991, 24.462], [9.112, 5.818, 14.777], [7.192, 3.742, 24.464], [3.669, 2.363, 20.437], [0.189, 3.742, 24.461], [0.192, 5.11, 22.987], [8.942, 7.694, 24.091], [8.943, 6.221, 22.7], [1.775, 10.343, 19.033], [8.864, 3.84, 20.33], [0.204, 10.367, 16.481], [3.199, 0.499, 16.941], [1.987, 7.387, 18.911], [2.009, 3.673, 17.01], [0.844, 4.178, 12.601], [1.328, 2.348, 15.795], [7.364, 8.472, 18.089], [7.066, 6.09, 17.016], [0.084, 7.796, 16.095], [6.777, 4.655, 14.786], [0.229, 1.068, 19.331], [8.032, 8.258, 15.456], [0.315, 6.425, 14.989], [6.655, 3.212, 16.75], [9.505, 2.546, 18.63], [3.358, 3.157, 11.861], [3.937, 6.391, 17.097], [5.322, 8.972, 16.326], [7.742, 3.003, 14.791], [7.39, 6.67, 18.751], [1.856, 4.835, 18.697], [5.451, 1.839, 18.695], [1.172, 5.096, 16.029], [1.797, 0.54, 15.807], [7.261, 6.701, 14.814], [4.302, 7.656, 15.94]]}, "structure_after_r2SCAN": {"cell_angstrom": [10.5, 10.5, 30.0], "elements": "O O O O O O Si O Si Si Si O O O O O Si Si Si O O O O O O Si Si Si O O O Si O O O O Si O O O O Si O O O O Si Si O O Si Si O O Si O O O O O Si Si Si Si O O O Si O O O Si O O Hf O O Hf Hf Hf O O O Hf O O O O Hf O O O Hf O O Hf O O O O Hf O Hf O O Hf O O O O O O Hf Hf Hf O Hf Hf O O O Hf Hf O Hf O O O Hf O Hf O O O O O O O O Hf Hf O O Hf O O O Nb O O O O O O Nb O Nb O O O O O Nb Al O O O Nb Nb Al", "tags": "01000110010010111010110110011101111010000110111101110000110000011010101022221112112112212212212122211122122221112211111112221112121121212122221111111111111111111111111111", "positions_angstrom": [[2.609, 7.785, 8.521], [9.103, 3.572, 13.124], [5.663, 5.964, 8.738], [4.306, 8.141, 6.573], [8.296, 1.01, 6.409], [8.925, 8.6, 11.341], [8.254, 10.077, 11.318], [8.242, 5.737, 7.733], [5.286, 4.387, 8.672], [9.993, 4.385, 12.038], [10.488, 8.053, 6.687], [6.395, 3.799, 7.662], [4.262, 3.963, 16.279], [2.153, 3.563, 5.953], [5.373, 3.716, 10.133], [1.181, 9.778, 9.742], [2.468, 4.452, 11.671], [8.825, 5.439, 6.246], [1.286, 8.217, 9.338], [3.838, 4.085, 8.01], [4.613, 1.181, 10.27], [1.369, 7.346, 13.291], [0.274, 1.742, 6.242], [6.916, 10.124, 10.372], [3.567, 8.567, 14.785], [6.728, 1.001, 6.739], [0.624, 3.317, 6.487], [6.712, 9.744, 17.286], [7.683, 6.768, 10.073], [9.528, 0.51, 10.932], [6.477, 1.127, 8.367], [5.71, 0.264, 9.484], [3.139, 5.912, 11.967], [3.34, 8.658, 12.192], [5.924, 2.118, 12.202], [6.797, 8.0, 7.757], [0.777, 3.416, 9.611], [1.538, 8.068, 6.169], [9.853, 0.628, 8.437], [2.889, 5.972, 6.497], [6.051, 10.086, 6.316], [2.368, 7.358, 12.016], [1.127, 1.855, 9.9], [4.785, 4.361, 5.593], [5.129, 10.326, 13.338], [1.996, 4.35, 10.125], [6.345, 0.898, 13.202], [0.186, 0.546, 9.798], [9.567, 6.902, 5.949], [9.975, 3.731, 10.536], [3.698, 9.559, 13.524], [8.417, 7.059, 11.487], [9.976, 4.324, 5.917], [4.895, 9.647, 8.637], [7.15, 6.618, 8.55], [6.222, 2.207, 5.756], [2.616, 0.251, 13.87], [1.395, 7.425, 10.73], [7.487, 4.775, 5.484], [0.604, 3.731, 8.041], [3.409, 4.463, 6.476], [5.507, 8.925, 7.319], [6.265, 3.812, 6.042], [4.812, 2.566, 11.126], [5.837, 6.762, 14.907], [0.049, 7.833, 8.338], [6.83, 1.744, 14.494], [2.859, 7.511, 6.937], [9.547, 5.932, 11.774], [9.984, 9.557, 6.338], [7.68, 0.096, 12.736], [9.77, 0.587, 6.83], [9.521, 4.15, 22.306], [2.528, 9.401, 22.312], [7.772, 10.814, 22.791], [4.272, 1.755, 24.32], [0.844, 5.314, 20.593], [4.352, 1.204, 18.867], [2.602, 3.961, 20.221], [6.023, 2.902, 23.894], [10.255, 8.439, 18.406], [5.71, 10.051, 18.55], [4.277, 9.446, 24.271], [9.646, 9.477, 16.829], [0.802, 8.086, 20.626], [2.525, 6.679, 22.503], [7.774, 7.005, 24.315], [9.439, 5.916, 18.834], [7.773, 5.564, 22.789], [2.524, 4.151, 22.308], [6.186, 7.322, 19.048], [6.026, 4.148, 22.307], [4.273, 10.814, 22.794], [8.141, 7.921, 20.267], [9.523, 9.399, 22.309], [6.039, 5.159, 16.51], [0.775, 7.005, 24.317], [6.022, 1.427, 22.505], [7.774, 1.756, 24.315], [7.748, 10.431, 20.662], [0.829, 6.826, 19.132], [0.679, 10.661, 20.658], [9.522, 2.902, 23.89], [4.275, 4.197, 24.265], [4.322, 8.107, 20.475], [2.526, 8.15, 23.895], [2.524, 1.429, 22.504], [0.773, 1.757, 24.318], [4.275, 7.003, 24.316], [0.926, 2.709, 20.549], [2.415, 2.688, 18.367], [4.136, 5.325, 20.65], [0.774, 10.816, 22.793], [4.274, 5.564, 22.789], [9.478, 9.4, 20.19], [5.656, 4.872, 18.534], [6.154, 3.734, 20.084], [4.33, 6.61, 19.038], [7.684, 5.157, 20.665], [9.669, 10.974, 18.6], [7.558, 7.085, 12.864], [6.024, 8.151, 23.891], [2.524, 2.902, 23.893], [0.773, 9.447, 24.268], [6.244, 8.973, 20.286], [4.284, 10.611, 20.61], [7.738, 0.426, 16.841], [9.524, 1.426, 22.503], [2.594, 9.211, 20.235], [6.022, 9.399, 22.306], [8.191, 2.15, 17.869], [8.033, 2.866, 19.827], [6.024, 6.676, 22.5], [9.324, 2.392, 15.88], [7.771, 9.448, 24.265], [9.571, 6.039, 14.718], [7.774, 4.198, 24.267], [4.244, 2.77, 20.225], [0.771, 4.198, 24.264], [0.773, 5.566, 22.79], [9.524, 8.151, 23.894], [9.524, 6.678, 22.503], [2.352, 10.758, 18.885], [9.46, 4.284, 20.128], [0.771, 10.723, 16.439], [3.752, 0.846, 16.734], [2.575, 7.795, 18.733], [2.586, 4.028, 16.846], [1.079, 4.364, 12.552], [1.878, 2.701, 15.632], [7.907, 8.789, 17.893], [7.577, 6.413, 16.884], [0.56, 8.117, 16.015], [7.261, 4.867, 14.725], [0.794, 1.489, 19.146], [8.558, 8.53, 15.285], [0.746, 6.717, 14.932], [7.26, 3.475, 16.69], [10.1, 3.013, 18.449], [3.521, 3.219, 11.898], [4.466, 6.652, 16.982], [5.838, 9.176, 16.117], [8.108, 3.131, 14.787], [7.929, 7.027, 18.618], [2.462, 5.208, 18.517], [6.11, 2.136, 18.618], [1.734, 5.436, 15.884], [2.305, 0.883, 15.657], [7.746, 6.936, 14.771], [4.785, 7.868, 15.777]]}, "run_times": ["melt and quench of 2 cells with the learned potential PET-MAD, 64 runs (170 atoms): 2,141 to 6,332 s each on 4 vCPUs (AMD EPYC, Intel Xeon).", "r²SCAN relaxation, 128 runs (170 atoms): 119 to 1,205 s each on 16 vCPUs (AMD EPYC, Intel Xeon).", "HSE06 single point, 4 runs (170 atoms): 407 to 812 s each on 16 vCPUs (AMD EPYC)."]}